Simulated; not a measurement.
{"material": "amorphous SiO₂/largely crystalline HfO₂ with an oxide layer of 75% B and 25% Zr", "family": "dipole layers between amorphous silica and largely crystalline hafnia", "design": {"dopant": "B", "codopant": "Zr", "share": 25}, "added_cations_1e14_per_cm2": {"B": 5.44, "Zr": 1.81}, "method": "Learned potentials made this structure. NEP89 quenched the two films, and PET-MAD relaxed them, and then, with every mass set to 25 u, melted the middle of the stack at 5000 K, held it at 3200 K for 4.5 ps, cooled it to 1400 K in 9 ps and then to 100 K, and relaxed it. r²SCAN at 500 eV (PAW, Γ point, dipole correction) then relaxed it for up to 12 steps, towards 0.12 eV/Å. Atoms tagged 0 stayed where the potentials put them, and those tagged 2 moved as one body. The undoped stacks' and crystalline oxides' values were calculated beforehand in the DFT code, with the same PAW files. A threshold shift is the vacuum step of a blank, which is the same stack with a layer of HfO₂, less this stack's.", "check_against_measurements": "This method missed its check: for six elements, differences between mean shifts were 0.32 V off, where 0.25 was allowed and predicting no change gives 0.44. That supports a large change's direction, and not its size. The other quantities are unchecked. No measured shift was compared for B. No measured shift was compared for Zr.", "limits": "There is no silicon channel, gate metal or fixed charge, and the layer was put at the interface by hand. The potentials have no explicit long-range electrostatics. PET-MAD's energies favour large dipoles more than r²SCAN's do, so it probably exaggerates differences between layers. The slab's free faces can set its gap. The melt's height is fixed by an assumed volume for each oxide, which the added thickness mostly repeats.", "note": "This is one small glass. Its step scatters from glass to glass by 0.6 to 1.2 V, depending on the layer, so only the mean of many is a prediction. A state's shares are as the DFT code divides it among the atoms, and another division would give other shares.", "zero_of_the_shifts": "The blank only adds HfO₂ to HfO₂, which should shift nothing, yet its vacuum step lies 0.26 ± 0.05 V from that of the stack with no layer, for an unknown cause. So the zero of these shifts is unsure by about that much, and those from the blank were mostly more negative than the measured ones. This layer's mean shift is negative from the blank and positive from the stack with no layer, so the calculation doesn't show which way it moves a threshold.", "threshold_shift_of_all_cells_V": {"mean": -0.006, "standard_error": 0.083, "cells": 126, "mean_from_the_stack_with_no_layer": 0.252}, "r2SCAN": {"vacuum_step_hafnia_less_silica_eV": -0.646, "slab_gap_eV": 4.204, "highest_filled_state_shares": {"O": 0.94, "Si": 0.0, "Hf": 0.05, "B": 0.01, "Zr": 0.0}, "lowest_empty_state_shares": {"O": 0.28, "Si": 0.01, "Hf": 0.02, "B": 0.03, "Zr": 0.66}, "threshold_shift_V": -1.049, "largest_force_left_eV_per_angstrom": 0.083, "dopants": {"B": {"effective_coordination_number": 2.94, "oxygen_bond_angstrom": 1.372, "share_of_its_oxygens_on_Si": 0.18, "share_of_its_oxygens_on_Hf": 0.59}, "Zr": {"effective_coordination_number": 4.35, "oxygen_bond_angstrom": 2.033, "share_of_its_oxygens_on_Si": 0.4, "share_of_its_oxygens_on_Hf": 0.4}}, "Si_O_Si_bridges": 45, "oxygens_on_one_Si": 6, "O_O_bonds": 0}, "structure_from_the_learned_potentials": {"cell_angstrom": [10.5, 10.5, 29.0], "elements": "O O O O O Si Si O O O O O O O Si O O Si O O O Si Si Si Si O O Si O O O Si O Si O O O O O O O Si O O O Si O Si O O Si Si O O Si O Si O O Si Si O O O Si O Si O O Si O Si O O O O Hf Hf O Hf Hf O O O O O O O O Hf O O Hf Hf O Hf O Hf Hf O O O Hf O Hf Hf O Hf O Hf O O O O Hf O Hf Hf O Hf O Hf O Hf O O O O O O O O O O O O O O O Hf Hf Hf O O B O O O O B B O O O B O O B O O Zr Zr O B O", "tags": "000100001100000111100001011101001111100100100110101111101101001110011110211212212211111222212122211111211222112122121222111211122212112221212112111111111111111111111", "positions_angstrom": [[8.595, 2.858, 5.338], [7.49, 2.323, 7.649], [4.572, 2.184, 7.933], [1.934, 0.196, 14.581], [8.938, 7.068, 8.59], [7.246, 3.088, 6.24], [4.482, 1.883, 6.344], [7.182, 4.684, 6.522], [7.861, 3.603, 12.259], [4.552, 0.251, 9.693], [0.291, 10.341, 8.003], [3.583, 8.041, 5.887], [9.866, 8.601, 6.297], [5.073, 6.066, 6.451], [10.054, 2.414, 5.941], [10.347, 5.129, 12.019], [2.414, 6.138, 12.071], [4.805, 1.836, 9.539], [3.779, 2.437, 10.636], [5.875, 2.416, 5.66], [7.478, 7.368, 6.488], [3.532, 6.531, 6.491], [8.811, 2.454, 8.571], [5.653, 8.054, 11.206], [6.568, 6.095, 7.025], [8.576, 3.327, 9.913], [2.18, 9.419, 10.465], [3.89, 2.664, 12.261], [2.935, 6.519, 8.011], [3.563, 5.102, 10.001], [10.207, 0.818, 5.603], [3.209, 9.513, 6.474], [4.104, 4.26, 12.443], [0.774, 9.258, 11.256], [0.766, 0.007, 12.258], [2.497, 2.054, 12.83], [8.948, 1.099, 9.453], [2.65, 5.409, 5.677], [6.499, 6.269, 8.646], [6.256, 2.318, 10.132], [4.184, 0.282, 6.099], [2.167, 3.931, 6.218], [1.066, 5.808, 9.812], [8.343, 9.506, 8.116], [10.048, 2.59, 7.551], [7.714, 6.737, 9.631], [5.199, 2.087, 13.044], [9.527, 10.202, 9.013], [8.157, 5.75, 10.802], [0.786, 3.398, 5.515], [3.846, 5.571, 11.553], [1.33, 1.056, 13.367], [10.006, 9.38, 10.269], [4.454, 8.294, 10.159], [0.94, 6.179, 11.413], [2.064, 4.099, 7.852], [3.548, 9.488, 9.609], [2.402, 5.965, 16.669], [1.741, 9.798, 5.879], [8.697, 5.102, 12.18], [8.673, 8.107, 7.321], [3.147, 9.31, 8.077], [0.499, 7.721, 11.804], [5.991, 9.319, 12.203], [7.405, 10.084, 12.636], [3.262, 2.797, 5.813], [2.335, 5.307, 8.923], [7.06, 7.983, 10.406], [7.685, 1.085, 11.916], [7.613, 2.493, 11.016], [8.6, 9.045, 12.723], [0.245, 10.005, 6.413], [3.897, 2.724, 23.595], [4.448, 2.788, 19.886], [10.005, 0.901, 18.012], [1.456, 2.723, 23.655], [8.645, 1.093, 19.552], [2.605, 4.472, 23.23], [9.105, 7.972, 21.641], [0.914, 9.918, 18.322], [0.017, 6.222, 22.131], [9.146, 9.727, 23.591], [5.011, 6.174, 19.994], [4.448, 5.155, 17.702], [2.433, 6.486, 19.373], [10.252, 6.122, 19.926], [7.124, 0.17, 14.196], [9.145, 2.726, 23.594], [6.704, 2.724, 23.648], [2.604, 0.972, 23.229], [6.385, 0.975, 21.83], [7.491, 4.659, 17.769], [7.851, 4.474, 23.222], [3.611, 4.613, 19.514], [1.456, 9.72, 23.654], [0.018, 2.724, 22.125], [9.108, 0.98, 21.637], [0.639, 2.681, 18.004], [3.781, 0.913, 19.453], [5.061, 9.757, 19.969], [2.065, 1.322, 18.504], [7.591, 7.902, 17.997], [2.604, 7.971, 23.231], [4.375, 5.459, 15.376], [0.886, 6.072, 18.03], [5.267, 6.224, 22.121], [6.381, 4.475, 21.831], [7.852, 7.973, 23.223], [7.788, 9.712, 19.705], [8.358, 4.978, 15.945], [3.857, 0.975, 21.643], [4.992, 7.948, 18.051], [6.705, 6.225, 23.647], [3.898, 9.727, 23.601], [9.002, 7.936, 19.529], [3.856, 7.978, 21.644], [3.738, 7.96, 19.587], [7.854, 0.975, 23.221], [1.133, 0.973, 21.839], [0.02, 9.722, 22.124], [7.694, 6.21, 19.807], [8.724, 4.439, 19.522], [7.257, 0.973, 17.901], [5.267, 2.724, 22.122], [9.978, 4.512, 17.772], [9.675, 6.383, 15.833], [10.225, 2.75, 19.897], [1.131, 4.475, 21.844], [1.458, 6.222, 23.662], [3.9, 6.224, 23.598], [7.669, 2.786, 19.84], [6.706, 9.725, 23.649], [0.584, 8.722, 14.588], [10.277, 9.686, 20.049], [9.102, 4.48, 21.638], [3.854, 4.478, 21.641], [9.146, 6.223, 23.602], [8.152, 8.814, 15.323], [1.133, 7.968, 21.842], [6.361, 9.531, 18.238], [5.266, 9.725, 22.125], [6.336, 6.298, 18.245], [6.204, 9.762, 16.216], [6.383, 7.975, 21.832], [5.739, 5.365, 15.358], [8.821, 3.108, 15.018], [0.012, 1.933, 13.796], [6.564, 6.216, 16.055], [4.958, 0.882, 17.84], [10.141, 2.566, 14.962], [6.117, 1.377, 17.234], [0.061, 7.963, 18.146], [5.107, 6.613, 11.82], [0.478, 2.68, 16.004], [7.145, 9.708, 15.301], [6.128, 2.071, 16.073], [2.57, 9.558, 19.429], [3.679, 5.558, 16.569], [6.456, 4.371, 14.724], [8.448, 5.935, 13.533], [9.396, 7.789, 14.253], [6.746, 2.407, 14.257], [1.654, 9.506, 16.558], [1.392, 9.607, 15.242], [1.922, 4.123, 18.631]]}, "structure_after_r2SCAN": {"cell_angstrom": [10.5, 10.5, 29.0], "elements": "O O O O O Si Si O O O O O O O Si O O Si O O O Si Si Si Si O O Si O O O Si O Si O O O O O O O Si O O O Si O Si O O Si Si O O Si O Si O O Si Si O O O Si O Si O O Si O Si O O O O Hf Hf O Hf Hf O O O O O O O O Hf O O Hf Hf O Hf O Hf Hf O O O Hf O Hf Hf O Hf O Hf O O O O Hf O Hf Hf O Hf O Hf O Hf O O O O O O O O O O O O O O O Hf Hf Hf O O B O O O O B B O O O B O O B O O Zr Zr O B O", "tags": "000100001100000111100001011101001111100100100110101111101101001110011110211212212211111222212122211111211222112122121222111211122212112221212112111111111111111111111", "positions_angstrom": [[8.595, 2.858, 5.338], [7.49, 2.323, 7.649], [4.572, 2.184, 7.933], [1.683, 0.333, 14.557], [8.938, 7.068, 8.59], [7.246, 3.088, 6.24], [4.482, 1.883, 6.344], [7.182, 4.684, 6.522], [7.764, 3.65, 12.215], [4.534, 0.265, 9.715], [0.291, 10.341, 8.003], [3.583, 8.041, 5.887], [9.866, 8.601, 6.297], [5.073, 6.066, 6.451], [10.054, 2.414, 5.941], [10.288, 5.148, 12.029], [2.378, 6.132, 12.06], [4.73, 1.858, 9.536], [3.612, 2.439, 10.553], [5.875, 2.416, 5.66], [7.478, 7.368, 6.488], [3.532, 6.531, 6.491], [8.811, 2.454, 8.571], [5.612, 8.056, 11.196], [6.568, 6.095, 7.025], [8.524, 3.34, 9.89], [2.161, 9.434, 10.46], [3.721, 2.659, 12.178], [2.935, 6.519, 8.011], [3.563, 5.116, 9.99], [10.207, 0.818, 5.603], [3.209, 9.513, 6.474], [4.042, 4.234, 12.394], [0.746, 9.253, 11.23], [0.681, 0.03, 12.19], [2.293, 2.146, 12.76], [8.976, 1.108, 9.448], [2.65, 5.409, 5.677], [6.499, 6.269, 8.646], [6.144, 2.429, 10.128], [4.184, 0.282, 6.099], [2.167, 3.931, 6.218], [1.053, 5.784, 9.811], [8.343, 9.506, 8.116], [10.048, 2.59, 7.551], [7.701, 6.761, 9.626], [5.013, 1.993, 12.898], [9.527, 10.202, 9.013], [8.133, 5.777, 10.795], [0.786, 3.398, 5.515], [3.813, 5.576, 11.546], [1.127, 1.141, 13.286], [9.978, 9.338, 10.243], [4.425, 8.287, 10.138], [0.903, 6.174, 11.408], [2.064, 4.099, 7.852], [3.532, 9.5, 9.611], [2.0, 5.969, 16.324], [1.741, 9.798, 5.879], [8.636, 5.125, 12.178], [8.673, 8.107, 7.321], [3.147, 9.31, 8.077], [0.478, 7.718, 11.77], [5.917, 9.342, 12.169], [7.312, 10.151, 12.567], [3.262, 2.797, 5.813], [2.335, 5.307, 8.923], [7.025, 7.998, 10.398], [7.595, 1.11, 11.796], [7.523, 2.55, 10.974], [8.494, 9.089, 12.687], [0.245, 10.005, 6.413], [3.412, 2.807, 23.322], [3.975, 2.883, 19.6], [9.591, 0.979, 17.724], [0.971, 2.806, 23.383], [8.216, 1.157, 19.283], [2.12, 4.556, 22.957], [8.62, 8.056, 21.368], [0.498, 10.003, 18.113], [-0.468, 6.305, 21.858], [8.661, 9.811, 23.318], [4.535, 6.268, 19.723], [4.027, 5.214, 17.43], [1.988, 6.616, 18.992], [9.789, 6.185, 19.6], [7.038, 0.283, 14.097], [8.66, 2.81, 23.321], [6.219, 2.808, 23.375], [2.119, 1.056, 22.956], [5.9, 1.058, 21.557], [7.047, 4.724, 17.514], [7.366, 4.557, 22.95], [3.143, 4.718, 19.231], [0.97, 9.804, 23.381], [-0.467, 2.808, 21.852], [8.623, 1.064, 21.365], [0.228, 2.752, 17.771], [3.351, 0.995, 19.196], [4.616, 9.839, 19.697], [1.643, 1.414, 18.27], [7.163, 7.956, 17.751], [2.119, 8.055, 22.958], [4.074, 5.557, 15.117], [0.42, 6.154, 17.65], [4.782, 6.308, 21.848], [5.896, 4.558, 21.558], [7.367, 8.057, 22.95], [7.34, 9.779, 19.441], [8.089, 5.052, 15.793], [3.372, 1.058, 21.371], [4.56, 8.032, 17.78], [6.22, 6.308, 23.374], [3.413, 9.81, 23.328], [8.564, 8.001, 19.258], [3.371, 8.062, 21.371], [3.281, 8.056, 19.308], [7.369, 1.058, 22.948], [0.648, 1.057, 21.567], [-0.465, 9.805, 21.852], [7.221, 6.268, 19.56], [8.265, 4.5, 19.264], [6.819, 1.057, 17.681], [4.782, 2.808, 21.849], [9.499, 4.519, 17.468], [9.48, 6.462, 15.832], [9.772, 2.826, 19.635], [0.646, 4.558, 21.571], [0.972, 6.305, 23.389], [3.415, 6.308, 23.325], [7.227, 2.848, 19.585], [6.22, 9.808, 23.376], [0.489, 8.752, 14.467], [9.804, 9.801, 19.784], [8.617, 4.564, 21.366], [3.368, 4.562, 21.368], [8.661, 6.307, 23.33], [8.131, 9.048, 15.334], [0.648, 8.052, 21.569], [5.932, 9.588, 17.987], [4.781, 9.809, 21.852], [5.896, 6.37, 17.994], [5.949, 9.78, 15.952], [5.898, 8.059, 21.559], [5.442, 5.456, 15.115], [8.559, 3.169, 14.859], [-0.255, 1.98, 13.602], [6.269, 6.318, 15.793], [4.52, 0.934, 17.557], [9.875, 2.641, 14.76], [5.686, 1.471, 17.027], [-0.355, 8.086, 17.913], [5.072, 6.616, 11.82], [0.241, 2.791, 15.765], [7.02, 9.82, 15.194], [5.738, 2.191, 15.884], [2.112, 9.672, 19.27], [3.296, 5.609, 16.271], [6.164, 4.441, 14.504], [8.352, 5.957, 13.532], [9.26, 7.902, 14.244], [6.496, 2.483, 14.142], [1.496, 9.512, 16.471], [1.238, 9.672, 15.166], [1.439, 4.248, 18.374]]}, "run_times": ["melt and quench of 2 cells with the learned potential PET-MAD, 64 runs (165 atoms): 2,003 to 8,393 s each on 4 vCPUs (AMD EPYC, Intel Xeon).", "r²SCAN relaxation, 128 runs (165 atoms): 113 to 844 s each on 16 vCPUs (AMD EPYC, Intel Xeon).", "HSE06 single point, 4 runs (165 atoms): 447 to 680 s each on 16 vCPUs (AMD EPYC, Intel Xeon)."]}